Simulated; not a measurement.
{"formula": "V4O5(PO4)2", "space_group": "P1", "property": "orbital make-up of the electronic states", "method": {"name": "r²SCAN+U (U = 1 eV on V), with Löwdin's projections of the states", "program": "our DFT code", "known_error": "In our tests on eleven compounds of Cr to Ni, VASP's U, which acts on other orbitals than our DFT code's, gave the d states 1 to 9 points more of the valence edge, in one made the lowest empty state another band's, and moved the d states' centre up by up to 0.4 eV and the anion's p down by up to 0.6 in the five where those were compared, while another choice of orbitals often changes a share by 10 to 60% of itself."}, "notes": ["Our DFT code projects the states on free atoms' orbitals, made orthogonal by Löwdin's method, and our own script averages over energy, so counts and shares are approximate.", "A shell's centre is the mean energy of the middle 80% of its filled states, over all its element's atoms, and its marks are the means around their 10% and 90% points. Its count includes its share of the bonds, so a formally empty shell has one too.", "What a shell has below the lowest energy that is counted, as in the 2s bands of N, O and F, is left out, so its count can be short.", "Energies are from the valence-band top, and states are counted down to −12 eV. A shell may have gaps between its marks, so its centre is a mean and needn't be a level. Weight in a distant band can pull a mark far out, and the centre too.", "The U lowers the filled states of the shell that it acts on and raises the empty ones, so these figures depend on its size.", "The shares of the highest filled and the lowest empty state are means over any states that are degenerate with them. Those within 0.3 eV can differ, since a flatter band nearby can outweigh that state.", "The rest of the states lies in shells that aren't named, such as most elements' outer s, or in no orbital, as between the atoms. Most metals' empty p shells aren't projected on, so their neighbours' counts and shares take in part of that weight.", "The remaining notes are on the crystal's structure and ground state.", "r²SCAN+U can choose the wrong magnetic order, or give one to a crystal that really has none.", "A U can give moments to a compound with one d electron that really has none, as it does the metal SrVO₃, and VO₂, whose ions really pair."], "caution": "The crystal's structure or ground state is in some doubt; see the notes after the results.", "values": {"filled_shells": {"V 3d": {"electrons_per_atom": 3.0, "centre_eV": -3.49, "lower_mark_eV": -6.4, "upper_mark_eV": -0.3}, "P 3p": {"electrons_per_atom": 1.0, "centre_eV": -6.64, "lower_mark_eV": -7.6, "upper_mark_eV": -3.5}, "O 2p": {"electrons_per_atom": 4.9, "centre_eV": -4.13, "lower_mark_eV": -7.3, "upper_mark_eV": -1.9}}, "shares_within_0.3_eV_of_the_valence_band_top_percent": {"V 3d": 69, "O 2p": 28, "P 3p": 1, "the rest": 2}, "shares_within_0.3_eV_of_the_conduction_band_bottom_percent": {"V 3d": 78, "O 2p": 19, "the rest": 2}, "shares_of_the_highest_filled_state_percent": {"V 3d": 65, "O 2p": 33, "the rest": 2}, "shares_of_the_lowest_empty_state_percent": {"V 3d": 82, "O 2p": 16, "the rest": 2}, "other_spins_edge_below_the_valence_band_top_eV": 1.38, "other_spins_edge_above_the_conduction_band_bottom_eV": 0.88, "top_and_bottom_have_opposite_spins": false}, "structure": {"cell": {"a": 4.87, "b": 4.922, "c": 8.651, "alpha": 88.83, "beta": 79.67, "gamma": 80.52}, "sites": [["V", "1a", 0, 0, 0], ["V", "1a", 0.144, 0.2917, 0.3558], ["V", "1a", 0.3114, 0.4901, 0.7431], ["V", "1a", 0.4833, 0.7254, 0.4149], ["P", "1a", 0.5522, 0.5477, 0.0596], ["P", "1a", 0.8153, 0.9683, 0.6439], ["O", "1a", 0.0292, 0.9773, 0.4882], ["O", "1a", 0.0951, 0.1031, 0.158], ["O", "1a", 0.1599, 0.256, 0.846], ["O", "1a", 0.2733, 0.4635, 0.5264], ["O", "1a", 0.3633, 0.6866, 0.9426], ["O", "1a", 0.3632, 0.5603, 0.2286], ["O", "1a", 0.5022, 0.0337, 0.3329], ["O", "1a", 0.5772, 0.8039, 0.6212], ["O", "1a", 0.6454, 0.2462, 0.0142], ["O", "1a", 0.6863, 0.26, 0.696], ["O", "1a", 0.7937, 0.7004, 0.0683], ["O", "1a", 0.8259, 0.4939, 0.3701], ["O", "1a", 0.9795, 0.8167, 0.7673]], "relaxed_in": "r²SCAN+U (U = 1 eV on V)", "starting_structure": "a calculated one from the Materials Project"}, "ground_state": {"method": "r²SCAN+U", "program": "our DFT code", "energy_above_hull_meV_per_atom": 0, "magnetic_order": "ferromagnetic"}, "notes_on_the_results": {"notes": ["The remaining notes are on the crystal's structure and ground state.", "The gap depends on the magnetic order: on the k-points of the final runs in r²SCAN+U, an order with opposed spins at +2.3 meV per V has a gap about 0.3 eV wider than the given order's.", "The electrons with a U may settle in several states, and this is the lowest that a search found in this cell."]}, "run_times": {"this_property": ["Our DFT code, r²SCAN+U single point with density of states (19 atoms, 90 k-points, 1,008-point k-mesh for the density of states, spin-polarised): 3.5 min on 16 vCPUs (AMD EPYC)."]}}